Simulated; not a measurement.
{"formula": "Ba6Mg7F26", "space_group": "Immm", "property": "lattice thermal conductivity", "of": {"temperature_K": 300}, "method": {"name": "the phonons' Boltzmann equation with three-phonon, four-phonon and isotope scattering, and wave-like tunnelling between branches, on forces from r²SCAN", "program": "The DFT code, phono3py 4.13 and FourPhonon 1.3, with our own scripts for the force constants", "known_error": "In our test of r²SCAN near 300 K on 7 crystals with such strongly damped phonons, it was typically a factor of 1.4 from the measured value, and mostly too low."}, "notes": ["The crystal is taken as perfectly ordered, and any mixing of its elements on one kind of site, as in a solid solution, would usually lower the conductivity, and greatly if their masses differ widely.", "The conductivity is a mean over directions, for the perfect lattice as it is at 0 K, whether or not that survives to this temperature.", "The force constants were fitted to the forces in 38 randomly displaced supercells, with Born charges found by perturbation theory with r²SCAN.", "The strongest bonds set the cubic forces' share, which says little of a loosely held atom.", "The carriers' medians are weighted by the heat that each mode carries, and that of the free path needn't be the product of the other two. These medians follow whichever modes still carry the heat, so more scattering can raise them.", "Branches are counted from the lowest at each wavevector.", "The phonons' mesh has 126 wavevectors, and a listed mode's share of the heat is that of all its equivalent wavevectors together. The modes nearest Γ also stand for the longer waves that the mesh misses, so their shares, and those of the lowest frequencies, depend on the mesh. The four-phonon rates are sampled at random, so the lifetime and share of a mode that is scattered mostly that way can be far off.", "Tunnelling between branches is in the conductivity, and is left out of the shares of the heat and of the medians.", "The grains' walls are taken to scatter every phonon. The values by axis within one grain have the bulk crystal's tunnelling.", "An element's sites are numbered in the order in which the structure lists them.", "Wavevectors q are in the reciprocal axes of the conventional cell.", "The remaining notes are on the crystal's structure and ground state.", "The gap of a halide in r²SCAN is typically 25 to 35% too narrow, by our tests."], "caution": "Some of these results are doubtful; see the notes after them.", "structure": {"cell": {"a": 5.834, "b": 12.132, "c": 15.038}, "sites": [["Ba", "4i", 0, 0, 0.1468], ["Ba", "8l", 0, 0.2395, 0.351], ["Mg", "2b", 0, 0.5, 0.5], ["Mg", "4f", 0.2532, 0.5, 0], ["Mg", "4g", 0, 0.2323, 0], ["Mg", "4j", 0.5, 0, 0.2789], ["F", "4i", 0, 0, 0.4113], ["F", "4j", 0.5, 0, 0.1303], ["F", "4j", 0.5, 0, 0.4108], ["F", "8l", 0, 0.2193, 0.1274], ["F", "8n", 0.2507, 0.1123, 0], ["F", "8n", 0.2562, 0.3367, 0], ["F", "16o", 0.2322, 0.3865, 0.2421]], "relaxed_in": "r²SCAN", "starting_structure": "a calculated one from the Materials Project"}, "values": {"conductivity_W_per_m_K": 1.1, "conductivity_by_axis_W_per_m_K": {"a": 1.4, "b": 1.0, "c": 0.94}, "isotopically_pure_conductivity_W_per_m_K": 1.1, "conductivity_in_100_nm_grains_W_per_m_K": 1.1, "conductivity_by_axis_within_one_100_nm_grain_W_per_m_K": {"a": 1.4, "b": 1.0, "c": 0.92}, "frequency_below_which_heat_is_carried_in_100_nm_grains_cm-1": {"50%": 75, "90%": 352}, "percent_of_heat_by_the_lowest_three_branches_in_100_nm_grains": 37, "lattice_thermal_diffusivity_mm2_per_s": 0.43, "isochoric_heat_capacity_MJ_per_m3_K": 2.61, "heat_carriers": {"median_free_path_nm": 1.3, "median_speed_km_per_s": 1.7, "median_lifetime_ps": 0.94, "percent_of_heat_capacity_that_carries_half_the_heat": 2.6}, "frequency_below_which_heat_is_carried_cm-1": {"50%": 67, "90%": 344}, "percent_of_heat_by_frequency_cm-1": {"0 to 50": 42, "50 to 100": 15, "100 to 150": 7, "150 to 200": 7, "200 to 250": 5, "250 to 300": 6, "300 to 350": 7, "350 to 400": 3, "400 to 450": 2, "over 450": 5}, "percent_of_heat_by_branch": {"1": 15, "2": 16, "3": 9, "4": 7, "5": 2, "6": 1, "7 to 117": 50}, "modes_that_carry_the_most_heat": [{"branch": 3, "at": "q = (0, 0, 1/3)", "equivalent_wavevectors": 2, "frequency_cm-1": 31, "speed_km_per_s": 4.0, "lifetime_ps": 5.1, "percent_of_heat": 3.5}, {"branch": 2, "at": "q = (0, 1/3, 0)", "equivalent_wavevectors": 2, "frequency_cm-1": 26, "speed_km_per_s": 2.8, "lifetime_ps": 6.8, "percent_of_heat": 3.0}, {"branch": 1, "at": "q = (1/7, 0, 0)", "equivalent_wavevectors": 2, "frequency_cm-1": 24, "speed_km_per_s": 2.9, "lifetime_ps": 7.0, "percent_of_heat": 2.8}, {"branch": 2, "at": "q = (1/7, 1/3, 0)", "equivalent_wavevectors": 4, "frequency_cm-1": 34, "speed_km_per_s": 2.4, "lifetime_ps": 5.0, "percent_of_heat": 2.7}, {"branch": 2, "at": "q = (1/7, 0, 0)", "equivalent_wavevectors": 2, "frequency_cm-1": 25, "speed_km_per_s": 3.0, "lifetime_ps": 5.6, "percent_of_heat": 2.5}, {"branch": 1, "at": "q = (0, 0, 1/3)", "equivalent_wavevectors": 2, "frequency_cm-1": 15, "speed_km_per_s": 2.4, "lifetime_ps": 10.0, "percent_of_heat": 2.4}, {"branch": 2, "at": "q = (1/7, 0, 1/3)", "equivalent_wavevectors": 4, "frequency_cm-1": 28, "speed_km_per_s": 2.7, "lifetime_ps": 3.9, "percent_of_heat": 2.3}, {"branch": 4, "at": "q = (0, 1/3, 0)", "equivalent_wavevectors": 2, "frequency_cm-1": 45, "speed_km_per_s": 4.2, "lifetime_ps": 1.9, "percent_of_heat": 2.0}], "heat_capacity_weighted_anharmonic_linewidth_percent_of_frequency": 6.5, "cubic_forces_at_classical_thermal_displacements_percent_of_harmonic": 19, "four_phonon_percent_of_heat_carrying_phonons_scattering": 26, "tunnelling_percent_of_conductivity": 59}, "ground_state": {"method": "r²SCAN", "program": "dft", "energy_above_hull_meV_per_atom": 1, "magnetic_order": "none"}, "notes_on_the_results": {"notes": ["The conductivity would be 23% higher without four-phonon scattering, and unchanged in the relaxation-time approximation.", "Our own correction for the longest sound waves, which phono3py's mesh samples poorly, gives 5% of the conductivity.", "Tunnelling isn't calculated again for the mean values without four-phonon scattering, with one isotope of each element and in grains, but is held at 0.66 W/(m K).", "By the fitted force constants, the lowest optical mode at Γ is 13 cm⁻¹, with 53% of its kinetic energy on F (12% on F5 and 11% on F2) and 38% on Ba (31% on Ba2); and the lowest mode of the waves that double the cell, at q = (0, 1/2, 1/2), is 32 cm⁻¹, with 62% of its kinetic energy on Ba (38% on Ba2 and 24% on Ba1) and 31% on F. Under 40 cm⁻¹ the fit can be off by tens of cm⁻¹, and can hide a weak instability.", "At 300 K its phonons are strongly damped. Heat then also shifts their frequencies, which is left out, and can change the value by a third or more.", "In its harmonic spectrum, by frozen waves, a mode at Γ or on the zone's boundary is too soft, beside the calculation's noise, to be sure of its frequency or that it's real."]}, "run_times": {"this_property": ["Drawing of randomly displaced supercells: 4 s on 4 vCPUs (AMD EPYC).", "r²SCAN single point, 40 runs: from 14 s (156 atoms, 2 k-points) to 70 s (195 atoms, 4 k-points) on 16 vCPUs (AMD EPYC), summing to 18 min.", "r²SCAN single point, 2 runs (117 atoms, 1 k-point): 26 s each on 4 vCPUs (AMD EPYC).", "r²SCAN DFPT permittivity and Born charges with their ground state (39 atoms, 24 k-points, further k-points of its own for the field's response): 16 s on 16 vCPUs (AMD EPYC).", "phono3py and FourPhonon, phonon Boltzmann transport with three-phonon scattering and randomly sampled four-phonon processes, after a fit of force constants to given forces (39 atoms, 126 three-phonon q-points): 6.2 min on 16 vCPUs (AMD EPYC).", "Together these used 6.5 vCPU-hours."]}}